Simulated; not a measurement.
{"step": "the O vacancy + H₂ → 2 H on its cations", "site": "a vacancy of O", "place": "0.2 Å into the amorphous InGaZn₄O₇ from interface 2, amorphous InGaZn₄O₇ over amorphous Al₂O₃", "stack": "amorphous Al₂O₃ on amorphous InGaZn₄O₇", "series": ["the reactions of one O vacancy (at O113, a vacancy of O) in a stack of amorphous Al₂O₃ on amorphous InGaZn₄O₇, by the reagent", "the step the O vacancy + H₂ → 2 H on its cations, at the O vacancy of amorphous InGaZn₄O₇ in a stack of amorphous Al₂O₃ on amorphous InGaZn₄O₇, by its depth at interface 2, amorphous InGaZn₄O₇ over amorphous Al₂O₃"], "model": "The clean cell has 273 atoms and is 11.0 × 11.0 Å in the plane. It repeats 14 Å of amorphous InGaZn₄O₇ and 11 Å of amorphous Al₂O₃, with no vacuum. The periodic stack has 14 Å of amorphous InGaZn₄O₇ and 11 Å of amorphous Al₂O₃, with two abrupt interfaces and no hydrogen. Both glasses were melted and quenched together, with walls to keep their cations from mixing, on the learned potential NEP89, and then annealed on the learned potential PET-MAD, while a restraint kept the layers from polarising along the normal. This one was chosen from 10 that r²SCAN relaxed, by their energies, gaps, built-in fields and odd coordinations. r²SCAN aged it by keeping whichever of 490 local disturbances lowered it, and relaxed its atoms and its period at a fixed area. The disorder of so small a cell leaves a built-in field of about 0.6 V/nm in the amorphous Al₂O₃, in r²SCAN. It is one model of many possible local structures.", "method": "Plane-wave PAW DFT in our DFT code, with waves that fade out about a cutoff of 510 eV and end at 561, the one k-point (¼, ¼, ¼) and 0.01 eV of Gaussian smearing. A model of springs sketched routes for this step, with its possible partners and the sides from which they meet. PET-MAD and another learned potential followed those, and proposed 2 routes. The meta-GGA r²SCAN took a single point at each one's top, and relaxed the ends of each, with all atoms free in a fixed lattice. It ran a climbing-image nudged elastic band of five inner images on 1 of them. The screened hybrid HSE06 then relaxed that route's ends and band again. The values in the double range-separated hybrid HISS are single points on HSE06's structures. The values in r²SCAN+rVV10 and the GGA RPBE are single points on r²SCAN's structures. The periodic images of each stage's fitted dipole are removed by this study's own model of layered dielectrics. Every functional's start, top and end were solved with a search for lower electronic states. This is one step at one site of one model, and another mechanism can be lower. The energies have no vibrations, tunnelling or temperature.", "known_errors": "Against 10 measured activation energies of H₂'s reaction with dangling bonds and of the H's loss, with zero-point terms, HSE06 was 0.35 eV off on average (16% of their size). That missed our marks, but beat predicting no change between like cases. The others' mean misses were: HISS 0.36 eV (17%), r²SCAN 0.39 eV (18%). At the Si and Ge of a channel, its barriers counted from H₂ in the gas were on average 0.33 eV too low (21%), and its energies to free an H atom 0.48 eV too high (18%). Some of the measured barriers count from H₂ dissolved in the oxide, which could move that first error by 0.1 eV (6%) either way. Those are all in Si, SiGe, SiC or SiO₂, and no other material's, passivant's or step's energy was checked. In 162 cases drawn at random, a wider search from another seed found a top over 0.1 eV lower in r²SCAN for 11, by up to 1.05 eV (65% of its barrier). In 124 cases, VASP's r²SCAN barrier on the same structures differed by 0.01 eV on average (0.9%). A site alone was relaxed once from the clean stack's structure, with no search for lower forms. ", "notes": ["In HSE06 the program warned that an end may lie above its minimum, which would make the barrier from it too low.", "In HSE06 the path dips at least 0.06 eV under its end on that side of the top, so the barrier from that dip is higher.", "The two paths differ in whether In21–O271, In21–O108, Zn60–O253 and Al173–O201 change, so some of the functionals' spread may come from that."], "conventions": "The reaction energy is the end's less the start's. Each is this route's own local minimum, with the reactants or the products side by side, and their lowest form can lie well under it. Atoms keep their numbers in the clean stack, but for added ones and the site's own H, which follow those, and z runs across the layers. Each near atom is given in one periodic image, so a bond may cross the cell's edge. An IAO charge is an atom's charge in our DFT code's intrinsic atomic orbitals.", "bonds_in_HSE06": {"broken": ["In19–Zn58", "In21–O271", "Zn29–O212", "Zn43–O235", "Zn58–O212", "O100–Al152", "O130–Al145", "Al175–O214", "H274–H275"], "formed": ["In19–O212", "In19–H275", "In21–O108", "Zn43–O89", "Zn43–O141", "Zn58–O235", "Zn58–H275", "Al152–H274"]}, "barrier_eV": {"HSE06": 0.75, "HISS": 0.83, "r²SCAN": 0.87, "r²SCAN+rVV10": 0.85, "RPBE": 0.8}, "reverse_barrier_eV": {"HSE06": 0.71, "HISS": 0.75, "r²SCAN": 1.06, "r²SCAN+rVV10": 1.05, "RPBE": 0.93}, "reaction_energy_eV": {"HSE06": 0.04, "HISS": 0.07, "r²SCAN": -0.2, "r²SCAN+rVV10": -0.2, "RPBE": -0.13}, "eV over the neutral site alone and H₂ in the gas": {"start": {"HSE06": 0.33, "HISS": 0.31, "r²SCAN": 0.31, "r²SCAN+rVV10": 0.19, "RPBE": 0.69}, "top": {"HSE06": 1.08, "HISS": 1.14, "r²SCAN": 1.18, "r²SCAN+rVV10": 1.04, "RPBE": 1.49}, "end": {"HSE06": 0.37, "HISS": 0.39, "r²SCAN": 0.12, "r²SCAN+rVV10": -0.01, "RPBE": 0.56}}, "agreement_of_the_functionals": {"spread_of_the_barrier": "0.12 eV, or 16% of HSE06's barrier", "all_give_the_reaction_energy_one_sign": false}, "paths": {"HSE06": {"distance_along_it_angstrom": [0.0, 1.2, 2.22, 3.43, 4.61, 5.84, 6.96], "uncorrected_energy_eV": [0.0, 0.06, 0.3, 0.74, -0.03, 0.06, 0.03], "lengths_angstrom": {"In19–Zn58": [2.6, 2.6, 2.63, 2.76, 3.0, 2.96, 3.31], "In19–O212": [3.55, 3.59, 3.57, 3.28, 3.08, 2.52, 2.33], "In19–H275": [3.14, 3.16, 2.82, 2.13, 1.79, 1.85, 1.88], "In21–O108": [2.71, 2.33, 2.28, 2.27, 2.26, 2.28, 2.3], "In21–O271": [2.36, 3.45, 3.75, 3.83, 3.94, 3.99, 4.04], "Zn29–O212": [2.14, 2.14, 2.23, 2.9, 3.3, 3.66, 3.72], "Zn43–O89": [3.23, 3.2, 3.19, 3.18, 3.18, 3.02, 2.28], "Zn43–O141": [2.91, 2.9, 2.9, 2.87, 2.79, 2.43, 2.12], "Zn43–O235": [1.97, 1.97, 1.97, 1.96, 1.97, 2.09, 2.69], "Zn58–O212": [2.2, 2.22, 2.16, 2.05, 2.04, 2.32, 3.04], "Zn58–O235": [3.28, 3.28, 3.29, 3.22, 3.1, 2.74, 2.09], "Zn58–H274": [2.71, 2.73, 3.04, 2.78, 2.98, 2.87, 2.98], "Zn58–H275": [3.07, 3.01, 2.53, 2.1, 1.78, 1.71, 1.78], "O100–Al152": [1.99, 1.99, 2.39, 3.03, 3.22, 3.17, 3.16], "O130–Al145": [2.0, 2.0, 2.0, 2.08, 2.14, 2.77, 2.83], "Al152–H274": [2.44, 2.42, 2.17, 1.72, 1.61, 1.61, 1.61], "Al175–O214": [2.23, 2.23, 2.17, 2.15, 2.06, 2.65, 2.79], "H274–H275": [0.75, 0.75, 0.75, 0.98, 2.21, 2.27, 2.31]}}, "r²SCAN": {"distance_along_it_angstrom": [0.0, 1.06, 2.09, 3.0, 4.11, 4.91, 5.58], "uncorrected_energy_eV": [0.0, 0.16, 0.33, 0.51, 0.86, 0.08, -0.22], "lengths_angstrom": {"In19–Zn58": [2.59, 2.57, 2.65, 3.01, 3.15, 3.26, 3.3], "In19–O212": [3.56, 3.04, 2.56, 2.47, 2.44, 2.39, 2.3], "In19–H275": [3.16, 3.15, 3.06, 2.74, 2.2, 1.84, 1.9], "Zn29–O212": [2.15, 3.19, 3.6, 3.6, 3.61, 3.66, 3.72], "Zn43–O89": [3.16, 3.11, 2.7, 2.25, 2.24, 2.25, 2.27], "Zn43–O141": [2.89, 2.77, 2.32, 2.14, 2.13, 2.13, 2.12], "Zn43–O235": [1.98, 2.0, 2.29, 2.7, 2.72, 2.7, 2.69], "Zn58–O212": [2.22, 2.23, 2.72, 3.0, 3.02, 3.03, 3.05], "Zn58–O235": [3.26, 3.15, 2.72, 2.23, 2.12, 2.1, 2.08], "Zn58–H274": [2.72, 2.75, 2.81, 2.97, 2.88, 2.98, 2.98], "Zn58–H275": [3.06, 2.91, 2.73, 2.56, 2.34, 1.95, 1.75], "Zn60–O253": [2.6, 2.5, 2.35, 2.31, 2.29, 2.29, 2.29], "O100–Al152": [1.99, 1.99, 1.98, 2.06, 2.9, 3.06, 3.16], "O130–Al145": [2.0, 2.33, 2.71, 2.72, 2.74, 2.78, 2.85], "Al152–H274": [2.43, 2.47, 2.53, 2.38, 1.73, 1.58, 1.61], "Al173–O201": [2.39, 2.27, 2.2, 2.13, 2.08, 2.07, 2.08], "Al175–O214": [2.23, 2.6, 2.82, 2.83, 2.81, 2.8, 2.79], "H274–H275": [0.75, 0.75, 0.74, 0.75, 0.94, 1.85, 2.32]}}}, "hydrogen's_vibrations_in_r²SCAN": {"moving_atoms_with_all_others_held": ["H274", "H275"], "harmonic_modes_per_cm": {"start": [336, 432, 465, 585, 687, 4313], "top": ["39i", 609, 812, 949, 1396, 1675], "end": [600, 760, 867, 957, 1345, 1791], "H₂ in the gas": [4437]}, "zero_point_energy_to_add_eV": {"barrier": {"H": -0.085, "D": -0.06}, "top_over_H₂_in_the_gas": {"H": 0.06, "D": 0.04}, "reverse_barrier": {"H": -0.054, "D": -0.038}, "reaction_energy": {"H": -0.031, "D": -0.022}}}, "rates": {"about": "Estimates as (kT/h) exp(−barrier/kT), with any zero-point term above, and with no entropy or tunnelling. They are for atoms that already lie as at that end, so the supply of a reactant isn't in them. A barrier under 0.15 eV has none, nor has a path with no top between its ends, or an end that is held or that lies over a dip. The isotope ratio is from the harmonic partition functions of the modes above. An error of 0.1 eV is a factor of 18 at 125 °C, and of 6 at 400 °C.", "forward at 125 °C": {"log10_per_second": {"HSE06": 4.5, "HISS": 3.5, "r²SCAN": 3.0, "r²SCAN+rVV10": 3.2, "RPBE": 3.9}, "spread_in_decades": 1.5, "rate_over_that_with_D_for_every_moving_H": 3.3}, "forward at 400 °C": {"log10_per_second": {"HSE06": 8.2, "HISS": 7.6, "r²SCAN": 7.3, "r²SCAN+rVV10": 7.4, "RPBE": 7.8}, "spread_in_decades": 0.9, "rate_over_that_with_D_for_every_moving_H": 2.5}, "reverse at 125 °C": {"log10_per_second": {"HSE06": 4.6, "HISS": 4.1, "r²SCAN": 0.2, "r²SCAN+rVV10": 0.3, "RPBE": 1.8}, "spread_in_decades": 4.4, "rate_over_that_with_D_for_every_moving_H": 1.7}, "reverse at 400 °C": {"log10_per_second": {"HSE06": 8.2, "HISS": 7.9, "r²SCAN": 5.6, "r²SCAN+rVV10": 5.7, "RPBE": 6.6}, "spread_in_decades": 2.6, "rate_over_that_with_D_for_every_moving_H": 1.5}}, "electrons_in_HSE06": {"gap of amorphous InGaZn₄O₇, eV": 2.47, "start": {"iao_charges": {"H274": 0.04, "H275": 0.0, "Al152": 1.34, "Zn58": 1.37, "In19": 0.39}, "localised orbitals over the valence edge of amorphous InGaZn₄O₇": [{"eV": 1.28, "spin": "both", "filling": 1.0, "largest_shares": {"In19": 0.27, "Zn58": 0.19, "O97": 0.1, "O212": 0.06}}]}, "top": {"iao_charges": {"H274": -0.18, "H275": 0.0, "Al152": 1.27, "Zn58": 1.45, "In19": 0.59}, "localised orbitals over the valence edge of amorphous InGaZn₄O₇": [{"eV": 1.28, "spin": "both", "filling": 1.0, "largest_shares": {"H274": 0.16, "In19": 0.15, "H275": 0.15, "Zn58": 0.09}}]}, "end": {"iao_charges": {"H274": -0.28, "H275": -0.34, "Al152": 1.13, "Zn58": 1.5, "In19": 1.03}, "localised orbitals over the valence edge of amorphous InGaZn₄O₇": [{"eV": 0.13, "spin": "both", "filling": 1.0, "largest_shares": {"H274": 0.09, "H275": 0.08, "O142": 0.06, "O202": 0.04}}]}}, "ends_in_HSE06": {"start": [{"atom": "H274", "bonds_angstrom": {"H275": 0.748}}, {"atom": "H275", "bonds_angstrom": {"H274": 0.748}}, {"atom": "Al152", "bonds_angstrom": {"O135": 1.762, "O221": 1.769, "O129": 1.785, "O100": 1.986}, "bond_angles_degrees": [79.4, 92.2, 104.1, 114.8, 124.5, 138.3]}, {"atom": "Zn58", "bonds_angstrom": {"O242": 1.981, "O95": 2.006, "O212": 2.199, "In19": 2.602}, "bond_angles_degrees": [73.3, 95.0, 103.8, 120.2, 127.6, 135.7]}, {"atom": "In19", "bonds_angstrom": {"O271": 2.129, "O120": 2.213, "O69": 2.322, "O97": 2.36, "Zn58": 2.602}}], "end": [{"atom": "H274", "bonds_angstrom": {"Al152": 1.605}}, {"atom": "H275", "bonds_angstrom": {"Zn58": 1.784, "In19": 1.876}, "bond_angles_degrees": [129.3]}, {"atom": "Al152", "bonds_angstrom": {"H274": 1.605, "O221": 1.766, "O135": 1.767, "O129": 1.822}, "bond_angles_degrees": [94.3, 105.6, 106.0, 108.7, 117.7, 125.1]}, {"atom": "Zn58", "bonds_angstrom": {"H275": 1.784, "O242": 1.899, "O95": 1.928, "O235": 2.088}, "bond_angles_degrees": [78.4, 91.5, 98.8, 108.1, 145.8, 149.6]}, {"atom": "In19", "bonds_angstrom": {"H275": 1.876, "O271": 2.114, "O97": 2.196, "O69": 2.208, "O120": 2.263, "O212": 2.328}}]}, "near_atoms_in_HSE06_angstrom": {"start": {"H275": [0.62, -0.41, -1.01], "H274": [-0.07, -0.31, -1.29], "Zn58": [-1.9, 0.22, 0.63], "In19": [0.21, -0.16, 2.1], "Al152": [1.03, 1.06, -2.98], "O242": [-2.26, -0.51, -1.18], "O120": [2.2, 0.56, 1.47], "O135": [0.92, 2.27, -1.7], "Al175": [-2.0, -2.18, -0.77], "O212": [-2.7, -1.82, 0.91], "O69": [1.39, -2.12, 1.72], "Ga1": [1.12, -2.99, 0.16], "O82": [2.45, -1.99, -0.64], "In20": [2.1, 2.34, 0.23], "O68": [-0.49, -3.11, -0.77], "O221": [-0.66, 0.71, -3.39], "O95": [-2.5, 2.07, 1.11], "O129": [2.28, -0.18, -2.74], "O97": [-0.79, 1.59, 3.33], "Al156": [2.43, -1.88, -2.36], "Zn59": [-1.07, 3.06, 2.11], "O214": [-1.63, -2.26, -2.97], "O271": [1.3, -0.47, 3.9], "Zn43": [-2.93, 2.93, -0.48], "O235": [-3.28, 1.68, -1.96], "Al170": [-3.74, -0.13, -2.11], "Al169": [3.63, 1.03, -2.63], "Zn32": [0.97, -2.61, 3.54], "Al154": [0.42, 3.77, -2.7], "O130": [-3.46, -3.14, -1.14], "O72": [-1.05, -2.43, 3.47], "In21": [2.9, 1.21, 3.44], "O100": [2.59, 1.96, -3.81], "Zn29": [-4.65, -1.96, 0.06], "Al145": [-3.28, -3.13, -3.13], "O141": [-2.31, -5.37, 0.42], "O225": [0.9, 1.19, -5.79], "O89": [-4.77, 4.19, 1.85], "O108": [4.31, 3.05, 4.82]}, "top, those over 0.1 Å from the start": {"H275": [0.0, 0.0, 0.0], "H274": [0.27, -0.26, -0.91], "In19": [0.3, -0.07, 2.1], "Al152": [0.62, 0.71, -2.29], "O242": [-2.37, -0.51, -1.16], "O120": [2.32, 0.57, 1.67], "O135": [0.91, 2.28, -1.6], "O212": [-2.26, -1.79, 0.97], "O221": [-0.81, 0.65, -3.27], "O129": [2.16, -0.12, -2.68], "O97": [-0.75, 1.57, 3.2], "O271": [0.36, -0.84, 4.03], "Al169": [3.51, 1.11, -2.61], "Zn32": [0.82, -2.75, 3.51], "O130": [-3.47, -3.13, -1.04], "O72": [-1.15, -3.2, 3.44], "In21": [3.36, 1.43, 3.33], "O100": [2.81, 2.09, -3.86], "Zn29": [-4.9, -2.1, -0.19], "O108": [4.37, 2.93, 4.71]}, "end, those over 0.1 Å from the start": {"H275": [-0.43, 0.82, 0.55], "H274": [0.34, -0.57, -1.12], "Zn58": [-2.04, 0.97, -0.21], "In19": [0.08, -0.19, 2.05], "Al152": [0.64, 0.58, -2.2], "O242": [-2.43, -0.66, -1.1], "O120": [2.17, 0.61, 1.67], "O135": [0.9, 2.22, -1.6], "Al175": [-1.91, -2.11, -0.33], "O212": [-1.62, -1.61, 1.34], "O69": [1.28, -2.02, 1.72], "O82": [2.56, -2.0, -0.59], "O221": [-0.79, 0.67, -3.24], "O95": [-2.61, 2.23, 1.13], "O97": [-0.8, 1.49, 3.14], "O214": [-1.6, -2.29, -3.09], "O271": [0.1, -0.91, 4.04], "Zn43": [-3.32, 3.59, 0.05], "O235": [-3.22, 1.64, -1.79], "Al170": [-3.84, -0.18, -2.08], "Al169": [3.55, 1.11, -2.58], "Zn32": [0.77, -2.79, 3.48], "Al154": [0.44, 3.68, -2.74], "O130": [-3.38, -3.09, -0.46], "O72": [-1.16, -3.38, 3.51], "In21": [3.32, 1.41, 3.31], "O100": [2.87, 2.09, -3.85], "Zn29": [-5.0, -2.1, -0.13], "Al145": [-3.19, -3.13, -3.28], "O141": [-2.36, -5.56, 0.43], "O89": [-4.72, 4.21, 1.74], "O108": [4.34, 2.9, 4.74]}}, "run_times": ["r²SCAN relaxation in our DFT code (273 atoms): 41 s on 16 vCPUs (AMD EPYC).", "r²SCAN single point with a search for lower states in our DFT code, 5 runs (272 to 274 atoms): 156 to 225 s each on 16 vCPUs (AMD EPYC).", "sketches of the reaction's routes from a model of springs: 8 s on 2 vCPUs (AMD EPYC).", "searches for saddles and their ends with a learned potential, and not DFT (274 atoms): 45 s on one shared H100.", "r²SCAN single point in our DFT code, 2 runs (274 atoms): 64 to 66 s each on 16 vCPUs (AMD EPYC).", "r²SCAN relaxation of a reaction's end in our DFT code, 5 runs (272 to 274 atoms): 142 to 276 s each on 16 vCPUs (AMD EPYC).", "search of the reaction's routes with the learned potential PET-MAD (274 atoms): 1,180 s on 16 vCPUs (AMD EPYC).", "r²SCAN elastic band in our DFT code (274 atoms): 1,303 s on 16 vCPUs (AMD EPYC).", "HSE06 relaxation in our DFT code (273 atoms): 400 s on 16 vCPUs (AMD EPYC).", "HSE06 single point with a search for lower states in our DFT code (273 atoms): 607 s on 32 vCPUs (AMD EPYC).", "HSE06 relaxation of a reaction's end in our DFT code, 2 runs (274 atoms): 19 to 30 s each on one H200.", "HSE06 elastic band in our DFT code (274 atoms): 162 s on one H200.", "HSE06 single point with a search for lower states in our DFT code, 4 runs (272 to 274 atoms): 36 to 42 s each on one H200.", "HSE06 relaxation of a reaction's end in our DFT code (272 atoms): 28 s on one H100.", "HISS single point with a search for lower states in our DFT code, 2 runs (274 atoms): 52 to 65 s each on one H200.", "HISS single point with a search for lower states in our DFT code (273 atoms): 625 s on 32 vCPUs (AMD EPYC).", "HISS single point with a search for lower states in our DFT code, 2 runs (272 to 274 atoms): 71 s each on one H100.", "RPBE single point with a search for lower states in our DFT code, 5 runs (272 to 274 atoms): 134 to 159 s each on 16 vCPUs (AMD EPYC).", "r²SCAN+rVV10 single point with a search for lower states in our DFT code, 5 runs (272 to 274 atoms): 156 to 226 s each on 16 vCPUs (AMD EPYC, Intel Xeon).", "r²SCAN displacements of hydrogen in our DFT code, 3 runs (274 atoms): 370 to 474 s each on 16 vCPUs (AMD EPYC)."]}